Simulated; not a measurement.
{"material": "amorphous Zn₀.₈Y₀.₂O₁.₁ on GaN", "family": "amorphous insulators on GaN and silicon carbide", "design": {"channel": "GaN", "host": "Zn", "guest": "Y", "share": 0.2, "nitrogen": 0}, "what": "one periodic stack of amorphous Zn₀.₈Y₀.₂O₁.₁ and GaN(0001), with two interfaces", "formula": "Ga120Y12Zn48H18N120O75", "method": "Quenched from the melt with the learned potential PET-MAD, and partly relaxed in r²SCAN with the channel's inner planes held. The barriers use this stack's line-up, HSE06 edges for the channel, and dielectric-dependent PBE0 edges for the vibrating glass. The channel is two mirrored halves, whose backs are capped with hydrogen and face each other across a gap.", "check_against_measurements": {"summary": "Barriers for holes were compared with 18 photoemission values from three groups, mostly of simple oxides on GaN. A change of insulator within one group's values was 0.63 eV off, against 1.03 eV for predicting no change, but among the metal oxides alone it was hardly better than predicting no change. Barriers for electrons failed the same check (1.6 eV off, no better than no change), and oxynitrides, the interface's own dipole and the other properties are unchecked.", "properties": {"barrier for holes": {"bar": "missed, with an error in a change of 0.63 eV, where 0.5 was allowed and predicting no change gives 1.03", "least_change_taken_as_resolved": "0.65 eV"}}, "failed": {"barrier for electrons": "an error in a change of 1.63 eV, against a bar of 0.50 and 1.60 for predicting no change"}}, "known_limit": "Against 12 measured cases on GaN and SiC, ten of this method's conduction edges were within about 0.8 eV, as often high as low. MgO's was about 3 eV too low, and that of an oxide of Al and Ti 1.5 eV too high. So a change in the barrier for electrons between insulators was no better than predicting none.", "caveats": ["By our own rule, a cell is partly crystallised if its cations' strongest Bragg peak is over half a perfect crystal's. Glassy ones have 0.15 to 0.4 of it, and some lie between.", "The hybrid's gaps of these glasses can miss those of real films by about 2 eV either way. Silica's is 9.9 eV against a measured 8.9 (Afanas'ev and Stesmans, 2000), and MgO's barriers on GaN are 2.3 eV for holes and 0.1 for electrons, against a measured 1.2 and 2.8 (Supardan and colleagues, 2019)."], "against_photoemission": "This very pair wasn't compared. In the check's ZnO on GaN, the barrier for holes is 0.71 eV below one group's measured value. This design may miss by another amount.", "quench_ps": 14.1, "partly_crystallised": false, "strongest_bragg_peak_of_the_cations": 0.391, "barriers_ev": {"electrons": -0.254, "holes": 0.738}, "r2scan_gap_at_one_k_point_ev": 2.186, "largest_force_left_ev_angstrom": 0.095, "structure_from_learned_potential": {"lattice_angstrom": [[9.567, 5.524, 0.0], [-9.567, 5.524, 0.0], [0.0, 0.0, 47.522]], "sites_fractional": [["Ga", 0.0029, 0.5037, 0.5892], ["Ga", 0.1653, 0.833, 0.5888], ["Ga", 0.998, 0.0009, 0.59], ["Ga", 0.1656, 0.3329, 0.5912], ["Ga", 0.3339, 0.6694, 0.5892], ["Ga", 0.3317, 0.1666, 0.5913], ["Ga", 0.4982, 0.5047, 0.5919], ["Ga", 0.6694, 0.8372, 0.5911], ["Ga", 0.5025, 0.0032, 0.5885], ["Ga", 0.6667, 0.3376, 0.5891], ["Ga", 0.833, 0.6673, 0.5898], ["Ga", 0.8363, 0.1742, 0.5898], ["N", 0.1685, 0.669, 0.5759], ["N", 0.3333, 0.0011, 0.5765], ["N", 0.1661, 0.167, 0.5773], ["N", 0.3316, 0.5007, 0.5773], ["N", 0.5026, 0.8347, 0.5768], ["N", 0.4975, 0.3364, 0.5778], ["N", 0.6667, 0.6698, 0.5772], ["N", 0.8328, 0.0042, 0.5772], ["N", 0.6686, 0.1714, 0.5763], ["N", 0.8348, 0.5023, 0.5763], ["N", 0.9988, 0.8348, 0.5766], ["N", 0.0022, 0.3368, 0.5763], ["Ga", 0.167, 0.6668, 0.5352], ["Ga", 0.3333, 0.0005, 0.5357], ["Ga", 0.1668, 0.1669, 0.5361], ["Ga", 0.3331, 0.4996, 0.5361], ["Ga", 0.5007, 0.8333, 0.5356], ["Ga", 0.4992, 0.3338, 0.5363], ["Ga", 0.6664, 0.6669, 0.5361], ["Ga", 0.8331, 0.0003, 0.5359], ["Ga", 0.6673, 0.1675, 0.5354], ["Ga", 0.8337, 0.5004, 0.5355], ["Ga", 0.9997, 0.8335, 0.5356], ["Ga", 0.0006, 0.3337, 0.5356], ["N", 0.0, 0.5, 0.5223], ["N", 0.1667, 0.8333, 0.5223], ["N", 0.0, 0.0, 0.5223], ["N", 0.1667, 0.3333, 0.5223], ["N", 0.3333, 0.6667, 0.5223], ["N", 0.3333, 0.1667, 0.5223], ["N", 0.5, 0.5, 0.5223], ["N", 0.6667, 0.8333, 0.5223], ["N", 0.5, 0.0, 0.5223], ["N", 0.6667, 0.3333, 0.5223], ["N", 0.8333, 0.6667, 0.5223], ["N", 0.8333, 0.1667, 0.5223], ["Ga", 0.0, 0.5, 0.4811], ["Ga", 0.1667, 0.8333, 0.4811], ["Ga", 0.0, 0.0, 0.4811], ["Ga", 0.1667, 0.3333, 0.4811], ["Ga", 0.3333, 0.6667, 0.4811], ["Ga", 0.3333, 0.1667, 0.4811], ["Ga", 0.5, 0.5, 0.4811], ["Ga", 0.6667, 0.8333, 0.4811], ["Ga", 0.5, 0.0, 0.4811], ["Ga", 0.6667, 0.3333, 0.4811], ["Ga", 0.8333, 0.6667, 0.4811], ["Ga", 0.8333, 0.1667, 0.4811], ["N", 0.1667, 0.6667, 0.4676], ["N", 0.3333, 1.0, 0.4676], ["N", 0.1667, 0.1667, 0.4676], ["N", 0.3333, 0.5, 0.4676], ["N", 0.5, 0.8333, 0.4676], ["N", 0.5, 0.3333, 0.4676], ["N", 0.6667, 0.6667, 0.4676], ["N", 0.8333, 1.0, 0.4676], ["N", 0.6667, 0.1667, 0.4676], ["N", 0.8333, 0.5, 0.4676], ["N", 0.0, 0.8333, 0.4676], ["N", 1.0, 0.3333, 0.4676], ["Ga", 0.1667, 0.6667, 0.4265], ["Ga", 0.3333, 1.0, 0.4265], ["Ga", 0.1667, 0.1667, 0.4265], ["Ga", 0.3333, 0.5, 0.4265], ["Ga", 0.5, 0.8333, 0.4265], ["Ga", 0.5, 0.3333, 0.4265], ["Ga", 0.6667, 0.6667, 0.4265], ["Ga", 0.8333, 1.0, 0.4265], ["Ga", 0.6667, 0.1667, 0.4265], ["Ga", 0.8333, 0.5, 0.4265], ["Ga", 0.0, 0.8333, 0.4265], ["Ga", 1.0, 0.3333, 0.4265], ["N", 0.0, 0.5, 0.413], ["N", 0.1667, 0.8333, 0.413], ["N", 0.0, 0.0, 0.413], ["N", 0.1667, 0.3333, 0.413], ["N", 0.3333, 0.6667, 0.413], ["N", 0.3333, 0.1667, 0.413], ["N", 0.5, 0.5, 0.413], ["N", 0.6667, 0.8333, 0.413], ["N", 0.5, 0.0, 0.413], ["N", 0.6667, 0.3333, 0.413], ["N", 0.8333, 0.6667, 0.413], ["N", 0.8333, 0.1667, 0.413], ["Ga", 0.0, 0.5, 0.3718], ["Ga", 0.1667, 0.8333, 0.3718], ["Ga", 0.0, 0.0, 0.3718], ["Ga", 0.1667, 0.3333, 0.3718], ["Ga", 0.3333, 0.6667, 0.3718], ["Ga", 0.3333, 0.1667, 0.3718], ["Ga", 0.5, 0.5, 0.3718], ["Ga", 0.6667, 0.8333, 0.3718], ["Ga", 0.5, 0.0, 0.3718], ["Ga", 0.6667, 0.3333, 0.3718], ["Ga", 0.8333, 0.6667, 0.3718], ["Ga", 0.8333, 0.1667, 0.3718], ["N", 0.1667, 0.6667, 0.3583], ["N", 0.3333, 1.0, 0.3583], ["N", 0.1667, 0.1667, 0.3583], ["N", 0.3333, 0.5, 0.3583], ["N", 0.5, 0.8333, 0.3583], ["N", 0.5, 0.3333, 0.3583], ["N", 0.6667, 0.6667, 0.3583], ["N", 0.8333, 1.0, 0.3583], ["N", 0.6667, 0.1667, 0.3583], ["N", 0.8333, 0.5, 0.3583], ["N", 0.0, 0.8333, 0.3583], ["N", 1.0, 0.3333, 0.3583], ["H", 0.3333, 1.0, 0.3369], ["H", 0.1667, 0.1667, 0.3369], ["H", 0.3333, 0.5, 0.3369], ["H", 0.5, 0.8333, 0.3369], ["H", 0.6667, 0.6667, 0.3369], ["H", 0.6667, 0.1667, 0.3369], ["H", 0.8333, 0.5, 0.3369], ["H", 0.0, 0.8333, 0.3369], ["H", 1.0, 0.3333, 0.3369], ["Ga", 0.0015, 0.5009, 0.9985], ["Ga", 0.165, 0.8336, 0.0021], ["Ga", 0.9925, 0.9949, 0.0001], ["Ga", 0.1639, 0.3324, 0.9989], ["Ga", 0.3349, 0.6657, 0.9998], ["Ga", 0.3338, 0.1646, 0.0032], ["Ga", 0.5006, 0.4987, 0.001], ["Ga", 0.6654, 0.8341, 0.0006], ["Ga", 0.5024, 0.0011, 0.9998], ["Ga", 0.6653, 0.3305, 0.9985], ["Ga", 0.8298, 0.6631, 0.0009], ["Ga", 0.835, 0.1715, 0.0013], ["N", 0.167, 0.6659, 0.0133], ["N", 0.3339, 0.9977, 0.0147], ["N", 0.162, 0.164, 0.0129], ["N", 0.3317, 0.4966, 0.0132], ["N", 0.4985, 0.8327, 0.0136], ["N", 0.5019, 0.3331, 0.014], ["N", 0.6655, 0.6665, 0.014], ["N", 0.832, 0.0016, 0.014], ["N", 0.6665, 0.1681, 0.0139], ["N", 0.8327, 0.4971, 0.0127], ["N", 0.9957, 0.8314, 0.0139], ["N", 0.0034, 0.3377, 0.0136], ["Ga", 0.1666, 0.6658, 0.0544], ["Ga", 0.334, 0.9994, 0.0552], ["Ga", 0.1654, 0.1666, 0.0544], ["Ga", 0.3328, 0.4993, 0.0544], ["Ga", 0.4997, 0.8334, 0.0545], ["Ga", 0.5014, 0.3339, 0.0549], ["Ga", 0.6667, 0.6669, 0.0548], ["Ga", 0.8332, 0.0003, 0.0548], ["Ga", 0.6664, 0.1671, 0.0546], ["Ga", 0.8334, 0.499, 0.0541], ["Ga", 0.9993, 0.8333, 0.0549], ["Ga", 0.001, 0.3345, 0.0545], ["N", 0.0, 0.5, 0.0681], ["N", 0.1667, 0.8333, 0.0681], ["N", 0.0, 0.0, 0.0681], ["N", 0.1667, 0.3333, 0.0681], ["N", 0.3333, 0.6667, 0.0681], ["N", 0.3333, 0.1667, 0.0681], ["N", 0.5, 0.5, 0.0681], ["N", 0.6667, 0.8333, 0.0681], ["N", 0.5, 0.0, 0.0681], ["N", 0.6667, 0.3333, 0.0681], ["N", 0.8333, 0.6667, 0.0681], ["N", 0.8333, 0.1667, 0.0681], ["Ga", 0.0, 0.5, 0.1093], ["Ga", 0.1667, 0.8333, 0.1093], ["Ga", 0.0, 0.0, 0.1093], ["Ga", 0.1667, 0.3333, 0.1093], ["Ga", 0.3333, 0.6667, 0.1093], ["Ga", 0.3333, 0.1667, 0.1093], ["Ga", 0.5, 0.5, 0.1093], ["Ga", 0.6667, 0.8333, 0.1093], ["Ga", 0.5, 0.0, 0.1093], ["Ga", 0.6667, 0.3333, 0.1093], ["Ga", 0.8333, 0.6667, 0.1093], ["Ga", 0.8333, 0.1667, 0.1093], ["N", 0.1667, 0.6667, 0.1228], ["N", 0.3333, 1.0, 0.1228], ["N", 0.1667, 0.1667, 0.1228], ["N", 0.3333, 0.5, 0.1228], ["N", 0.5, 0.8333, 0.1228], ["N", 0.5, 0.3333, 0.1228], ["N", 0.6667, 0.6667, 0.1228], ["N", 0.8333, 1.0, 0.1228], ["N", 0.6667, 0.1667, 0.1228], ["N", 0.8333, 0.5, 0.1228], ["N", 0.0, 0.8333, 0.1228], ["N", 1.0, 0.3333, 0.1228], ["Ga", 0.1667, 0.6667, 0.164], ["Ga", 0.3333, 1.0, 0.164], ["Ga", 0.1667, 0.1667, 0.164], ["Ga", 0.3333, 0.5, 0.164], ["Ga", 0.5, 0.8333, 0.164], ["Ga", 0.5, 0.3333, 0.164], ["Ga", 0.6667, 0.6667, 0.164], ["Ga", 0.8333, 1.0, 0.164], ["Ga", 0.6667, 0.1667, 0.164], ["Ga", 0.8333, 0.5, 0.164], ["Ga", 0.0, 0.8333, 0.164], ["Ga", 1.0, 0.3333, 0.164], ["N", 0.0, 0.5, 0.1774], ["N", 0.1667, 0.8333, 0.1774], ["N", 0.0, 0.0, 0.1774], ["N", 0.1667, 0.3333, 0.1774], ["N", 0.3333, 0.6667, 0.1774], ["N", 0.3333, 0.1667, 0.1774], ["N", 0.5, 0.5, 0.1774], ["N", 0.6667, 0.8333, 0.1774], ["N", 0.5, 0.0, 0.1774], ["N", 0.6667, 0.3333, 0.1774], ["N", 0.8333, 0.6667, 0.1774], ["N", 0.8333, 0.1667, 0.1774], ["Ga", 0.0, 0.5, 0.2186], ["Ga", 0.1667, 0.8333, 0.2186], ["Ga", 0.0, 0.0, 0.2186], ["Ga", 0.1667, 0.3333, 0.2186], ["Ga", 0.3333, 0.6667, 0.2186], ["Ga", 0.3333, 0.1667, 0.2186], ["Ga", 0.5, 0.5, 0.2186], ["Ga", 0.6667, 0.8333, 0.2186], ["Ga", 0.5, 0.0, 0.2186], ["Ga", 0.6667, 0.3333, 0.2186], ["Ga", 0.8333, 0.6667, 0.2186], ["Ga", 0.8333, 0.1667, 0.2186], ["N", 0.1667, 0.6667, 0.2321], ["N", 0.3333, 1.0, 0.2321], ["N", 0.1667, 0.1667, 0.2321], ["N", 0.3333, 0.5, 0.2321], ["N", 0.5, 0.8333, 0.2321], ["N", 0.5, 0.3333, 0.2321], ["N", 0.6667, 0.6667, 0.2321], ["N", 0.8333, 1.0, 0.2321], ["N", 0.6667, 0.1667, 0.2321], ["N", 0.8333, 0.5, 0.2321], ["N", 0.0, 0.8333, 0.2321], ["N", 1.0, 0.3333, 0.2321], ["H", 0.3333, 1.0, 0.2535], ["H", 0.1667, 0.1667, 0.2535], ["H", 0.3333, 0.5, 0.2535], ["H", 0.5, 0.8333, 0.2535], ["H", 0.6667, 0.6667, 0.2535], ["H", 0.6667, 0.1667, 0.2535], ["H", 0.8333, 0.5, 0.2535], ["H", 0.0, 0.8333, 0.2535], ["H", 1.0, 0.3333, 0.2535], ["O", 0.7875, 0.4866, 0.8054], ["O", 0.6778, 0.8496, 0.6315], ["O", 0.8233, 0.657, 0.9614], ["O", 0.6749, 0.8365, 0.9622], ["Zn", 0.661, 0.6729, 0.9455], ["Y", 0.9808, 0.331, 0.9269], ["Y", 0.0677, 0.1112, 0.8381], ["Zn", 0.8377, 0.822, 0.6494], ["O", 0.8618, 0.9938, 0.8619], ["O", 0.9253, 0.0847, 0.6835], ["O", 0.9887, 0.995, 0.6293], ["Zn", 0.9978, 0.5847, 0.887], ["Zn", 0.0017, 0.168, 0.6475], ["O", 0.8317, 0.7465, 0.7776], ["O", 0.5682, 0.8313, 0.8174], ["Zn", 0.647, 0.5057, 0.648], ["Zn", 0.5059, 0.9718, 0.6995], ["Zn", 0.6843, 0.3103, 0.8825], ["O", 0.4974, 0.5316, 0.7902], ["O", 0.3299, 0.6502, 0.9611], ["Zn", 0.5234, 0.6433, 0.8227], ["O", 0.2779, 0.2031, 0.8596], ["O", 0.9852, 0.9742, 0.7408], ["Zn", 0.8394, 0.3603, 0.6444], ["O", 0.7815, 0.1185, 0.9139], ["Zn", 0.298, 0.6806, 0.7066], ["O", 0.2421, 0.1188, 0.7097], ["O", 0.5056, 0.4988, 0.9619], ["O", 0.004, 0.5083, 0.9591], ["Zn", 0.7956, 0.008, 0.9452], ["Y", 0.1765, 0.4727, 0.8585], ["O", 0.3397, 0.9531, 0.84], ["O", 0.9788, 0.7264, 0.9089], ["O", 0.6265, 0.4356, 0.8635], ["O", 0.6717, 0.117, 0.6785], ["O", 0.615, 0.6868, 0.7386], ["Zn", 0.3351, 0.8456, 0.6432], ["O", 0.5625, 0.3615, 0.6823], ["O", 0.5037, 0.5299, 0.6304], ["Zn", 0.7328, 0.5643, 0.8328], ["O", 0.1579, 0.8215, 0.6279], ["O", 0.2339, 0.8013, 0.723], ["Y", 0.4706, 0.3108, 0.9336], ["O", 0.5125, 0.0984, 0.7286], ["O", 0.6816, 0.6958, 0.9061], ["O", 0.0121, 0.5508, 0.7626], ["Zn", 0.6071, 0.7218, 0.7002], ["Zn", 0.1758, 0.4994, 0.6444], ["O", 0.2331, 0.1275, 0.9148], ["O", 0.1743, 0.5307, 0.6836], ["O", 0.3586, 0.9659, 0.6745], ["O", 0.1582, 0.8398, 0.9634], ["Zn", 0.3297, 0.0529, 0.8046], ["O", 0.1531, 0.3285, 0.6299], ["Zn", 0.501, 0.6899, 0.6464], ["Zn", 0.015, 0.9328, 0.7812], ["Zn", 0.8183, 0.3848, 0.7523], ["O", 0.0125, 0.5121, 0.6282], ["O", 0.4651, 0.2602, 0.8101], ["O", 0.4838, 0.7804, 0.6863], ["O", 0.8434, 0.1911, 0.6293], ["Zn", 0.9329, 0.6427, 0.785], ["Zn", 0.1497, 0.1787, 0.7357], ["O", 0.1818, 0.0928, 0.7979], ["Zn", 0.4461, 0.3478, 0.8455], ["O", 0.5044, 0.0147, 0.9616], ["Zn", 0.5322, 0.5668, 0.8844], ["Y", 0.2318, 0.7567, 0.7652], ["Y", 0.4673, 0.2658, 0.7227], ["O", 0.1615, 0.3244, 0.9585], ["Y", 0.6691, 0.2703, 0.8149], ["O", 0.3819, 0.4297, 0.9103], ["O", 0.0852, 0.6138, 0.8508], ["O", 0.9796, 0.9849, 0.9595], ["Zn", 0.7819, 0.8636, 0.7508], ["Zn", 0.1267, 0.794, 0.8365], ["O", 0.7535, 0.2208, 0.7787], ["Zn", 0.9943, 0.9739, 0.7003], ["Zn", 0.5915, 0.0501, 0.7595], ["O", 0.7225, 0.676, 0.6793], ["O", 0.1094, 0.8092, 0.7955], ["O", 0.6912, 0.4501, 0.7393], ["Zn", 0.4562, 0.9015, 0.8236], ["O", 0.3342, 0.6785, 0.629], ["O", 0.4072, 0.5246, 0.853], ["O", 0.8292, 0.661, 0.6287], ["Zn", 0.1541, 0.1465, 0.949], ["Y", 0.2968, 0.0263, 0.8813], ["O", 0.0417, 0.8657, 0.6753], ["O", 0.5249, 0.1874, 0.9061], ["Zn", 0.2113, 0.9323, 0.7017], ["Y", 0.8683, 0.81, 0.8796], ["Zn", 0.8158, 0.1295, 0.8742], ["O", 0.3255, 0.1448, 0.6299], ["O", 0.3019, 0.8884, 0.912], ["Zn", 0.7608, 0.9028, 0.8254], ["O", 0.9131, 0.3258, 0.7244], ["Y", 0.1976, 0.6962, 0.9351], ["Y", 0.2895, 0.3209, 0.791], ["O", 0.4232, 0.9567, 0.7845], ["O", 0.1435, 0.5341, 0.9042], ["Zn", 0.1565, 0.9901, 0.6444], ["O", 0.7404, 0.0155, 0.7435], ["Zn", 0.9926, 0.671, 0.6491], ["O", 0.0539, 0.2731, 0.8832], ["O", 0.6617, 0.3329, 0.9588], ["Zn", 0.4281, 0.5566, 0.7512], ["O", 0.7266, 0.7204, 0.8427], ["O", 0.283, 0.598, 0.7469], ["O", 0.8472, 0.4183, 0.907], ["Zn", 0.3375, 0.4985, 0.9443], ["Zn", 0.6852, 0.0198, 0.646], ["Zn", 0.8321, 0.5011, 0.9429], ["O", 0.3312, 0.1591, 0.9646], ["Zn", 0.3355, 0.9967, 0.9459], ["Zn", 0.0901, 0.4328, 0.7499], ["O", 0.1544, 0.3331, 0.8237], ["Zn", 0.7389, 0.5244, 0.7002], ["Zn", 0.8878, 0.1441, 0.7728], ["O", 0.728, 0.212, 0.8534], ["Zn", 0.9928, 0.4621, 0.6962], ["Zn", 0.8132, 0.1344, 0.7078], ["Zn", 0.6461, 0.152, 0.9369], ["O", 0.6688, 0.3452, 0.6284], ["Zn", 0.666, 0.5716, 0.7667], ["Y", 0.5048, 0.1735, 0.6551], ["O", 0.5127, 0.005, 0.6271], ["O", 0.9069, 0.0246, 0.8011], ["O", 0.0872, 0.2669, 0.7624], ["O", 0.3583, 0.3541, 0.7461], ["O", 0.8761, 0.5098, 0.6757], ["O", 0.8446, 0.187, 0.9632], ["Zn", 0.2207, 0.2681, 0.8928], ["O", 0.0755, 0.9146, 0.8574], ["Zn", 0.99, 0.8201, 0.9444]]}, "structure_after_r2scan": {"lattice_angstrom": [[9.567, 5.524, 0.0], [-9.567, 5.524, 0.0], [0.0, 0.0, 47.522]], "sites_fractional": [["Ga", 0.0018, 0.5016, 0.5894], ["Ga", 0.1644, 0.8301, 0.5888], ["Ga", 0.9975, 0.9978, 0.59], ["Ga", 0.1638, 0.3288, 0.5913], ["Ga", 0.3326, 0.6659, 0.5893], ["Ga", 0.3306, 0.1632, 0.5916], ["Ga", 0.4972, 0.5014, 0.5919], ["Ga", 0.6683, 0.8338, 0.5912], ["Ga", 0.5014, 0.9999, 0.5885], ["Ga", 0.6654, 0.3349, 0.5895], ["Ga", 0.8322, 0.6651, 0.5902], ["Ga", 0.8349, 0.1714, 0.5901], ["N", 0.1677, 0.6661, 0.5758], ["N", 0.3326, 0.9984, 0.5765], ["N", 0.1655, 0.1642, 0.5773], ["N", 0.3302, 0.4974, 0.5775], ["N", 0.5016, 0.8314, 0.5767], ["N", 0.4965, 0.3335, 0.5779], ["N", 0.6659, 0.667, 0.5773], ["N", 0.832, 0.0018, 0.5774], ["N", 0.6676, 0.1691, 0.5764], ["N", 0.8335, 0.4999, 0.5765], ["N", 0.9979, 0.8319, 0.5765], ["N", 0.0009, 0.3344, 0.5765], ["Ga", 0.1669, 0.6666, 0.5352], ["Ga", 0.3332, 0.0002, 0.5357], ["Ga", 0.1669, 0.1666, 0.5362], ["Ga", 0.3328, 0.4992, 0.5362], ["Ga", 0.5006, 0.8328, 0.5357], ["Ga", 0.499, 0.3334, 0.5364], ["Ga", 0.6664, 0.6667, 0.5362], ["Ga", 0.8329, 0.0002, 0.536], ["Ga", 0.6673, 0.1674, 0.5355], ["Ga", 0.8335, 0.5002, 0.5356], ["Ga", 0.9995, 0.8331, 0.5356], ["Ga", 0.0005, 0.3335, 0.5358], ["N", 0.0, 0.5, 0.5223], ["N", 0.1667, 0.8333, 0.5223], ["N", 0.0, 0.0, 0.5223], ["N", 0.1667, 0.3333, 0.5223], ["N", 0.3333, 0.6667, 0.5223], ["N", 0.3333, 0.1667, 0.5223], ["N", 0.5, 0.5, 0.5223], ["N", 0.6667, 0.8333, 0.5223], ["N", 0.5, 0.0, 0.5223], ["N", 0.6667, 0.3333, 0.5223], ["N", 0.8333, 0.6667, 0.5223], ["N", 0.8333, 0.1667, 0.5223], ["Ga", 0.0, 0.5, 0.4811], ["Ga", 0.1667, 0.8333, 0.4811], ["Ga", 0.0, 0.0, 0.4811], ["Ga", 0.1667, 0.3333, 0.4811], ["Ga", 0.3333, 0.6667, 0.4811], ["Ga", 0.3333, 0.1667, 0.4811], ["Ga", 0.5, 0.5, 0.4811], ["Ga", 0.6667, 0.8333, 0.4811], ["Ga", 0.5, 0.0, 0.4811], ["Ga", 0.6667, 0.3333, 0.4811], ["Ga", 0.8333, 0.6667, 0.4811], ["Ga", 0.8333, 0.1667, 0.4811], ["N", 0.1667, 0.6667, 0.4676], ["N", 0.3333, 1.0, 0.4676], ["N", 0.1667, 0.1667, 0.4676], ["N", 0.3333, 0.5, 0.4676], ["N", 0.5, 0.8333, 0.4676], ["N", 0.5, 0.3333, 0.4676], ["N", 0.6667, 0.6667, 0.4676], ["N", 0.8333, 1.0, 0.4676], ["N", 0.6667, 0.1667, 0.4676], ["N", 0.8333, 0.5, 0.4676], ["N", 0.0, 0.8333, 0.4676], ["N", 1.0, 0.3333, 0.4676], ["Ga", 0.1667, 0.6667, 0.4265], ["Ga", 0.3333, 1.0, 0.4265], ["Ga", 0.1667, 0.1667, 0.4265], ["Ga", 0.3333, 0.5, 0.4265], ["Ga", 0.5, 0.8333, 0.4265], ["Ga", 0.5, 0.3333, 0.4265], ["Ga", 0.6667, 0.6667, 0.4265], ["Ga", 0.8333, 1.0, 0.4265], ["Ga", 0.6667, 0.1667, 0.4265], ["Ga", 0.8333, 0.5, 0.4265], ["Ga", 0.0, 0.8333, 0.4265], ["Ga", 1.0, 0.3333, 0.4265], ["N", 0.0, 0.5, 0.413], ["N", 0.1667, 0.8333, 0.413], ["N", 0.0, 0.0, 0.413], ["N", 0.1667, 0.3333, 0.413], ["N", 0.3333, 0.6667, 0.413], ["N", 0.3333, 0.1667, 0.413], ["N", 0.5, 0.5, 0.413], ["N", 0.6667, 0.8333, 0.413], ["N", 0.5, 0.0, 0.413], ["N", 0.6667, 0.3333, 0.413], ["N", 0.8333, 0.6667, 0.413], ["N", 0.8333, 0.1667, 0.413], ["Ga", 0.0, 0.5, 0.3718], ["Ga", 0.1667, 0.8333, 0.3718], ["Ga", 0.0, 0.0, 0.3718], ["Ga", 0.1667, 0.3333, 0.3718], ["Ga", 0.3333, 0.6667, 0.3718], ["Ga", 0.3333, 0.1667, 0.3718], ["Ga", 0.5, 0.5, 0.3718], ["Ga", 0.6667, 0.8333, 0.3718], ["Ga", 0.5, 0.0, 0.3718], ["Ga", 0.6667, 0.3333, 0.3718], ["Ga", 0.8333, 0.6667, 0.3718], ["Ga", 0.8333, 0.1667, 0.3718], ["N", 0.1667, 0.6667, 0.3583], ["N", 0.3333, 1.0, 0.3583], ["N", 0.1667, 0.1667, 0.3583], ["N", 0.3333, 0.5, 0.3583], ["N", 0.5, 0.8333, 0.3583], ["N", 0.5, 0.3333, 0.3583], ["N", 0.6667, 0.6667, 0.3583], ["N", 0.8333, 1.0, 0.3583], ["N", 0.6667, 0.1667, 0.3583], ["N", 0.8333, 0.5, 0.3583], ["N", 0.0, 0.8333, 0.3583], ["N", 1.0, 0.3333, 0.3583], ["H", 0.3333, 1.0, 0.3369], ["H", 0.1667, 0.1667, 0.3369], ["H", 0.3333, 0.5, 0.3369], ["H", 0.5, 0.8333, 0.3369], ["H", 0.6667, 0.6667, 0.3369], ["H", 0.6667, 0.1667, 0.3369], ["H", 0.8333, 0.5, 0.3369], ["H", 0.0, 0.8333, 0.3369], ["H", 1.0, 0.3333, 0.3369], ["Ga", 0.0039, 0.5024, 0.999], ["Ga", 0.168, 0.8364, 0.0005], ["Ga", 0.9938, 0.9967, 0.0011], ["Ga", 0.1635, 0.3311, 0.9991], ["Ga", 0.3366, 0.6646, 0.9994], ["Ga", 0.3367, 0.1665, 0.0], ["Ga", 0.5014, 0.4998, 0.0014], ["Ga", 0.6661, 0.8344, 0.0], ["Ga", 0.5021, 0.0008, 0.0003], ["Ga", 0.669, 0.3339, 0.0002], ["Ga", 0.8351, 0.6676, 0.9999], ["Ga", 0.834, 0.1721, 0.0022], ["N", 0.1703, 0.6689, 0.0128], ["N", 0.3346, 0.0012, 0.0138], ["N", 0.1663, 0.1651, 0.0124], ["N", 0.3317, 0.4959, 0.0133], ["N", 0.4995, 0.832, 0.0134], ["N", 0.5014, 0.333, 0.0137], ["N", 0.6686, 0.6678, 0.0135], ["N", 0.8314, 0.0019, 0.0142], ["N", 0.6662, 0.1684, 0.0146], ["N", 0.8368, 0.5019, 0.0131], ["N", 0.9996, 0.8334, 0.0138], ["N", 0.0042, 0.3381, 0.0139], ["Ga", 0.1672, 0.6668, 0.0541], ["Ga", 0.3337, 0.0003, 0.0546], ["Ga", 0.1669, 0.1669, 0.0542], ["Ga", 0.3326, 0.4994, 0.0544], ["Ga", 0.4998, 0.8331, 0.0544], ["Ga", 0.5003, 0.333, 0.0547], ["Ga", 0.6674, 0.6672, 0.0546], ["Ga", 0.8327, 1.0, 0.0549], ["Ga", 0.6662, 0.1669, 0.055], ["Ga", 0.8341, 0.5003, 0.0543], ["Ga", 0.9999, 0.8331, 0.0547], ["Ga", 0.0012, 0.3347, 0.0547], ["N", 0.0, 0.5, 0.0681], ["N", 0.1667, 0.8333, 0.0681], ["N", 0.0, 0.0, 0.0681], ["N", 0.1667, 0.3333, 0.0681], ["N", 0.3333, 0.6667, 0.0681], ["N", 0.3333, 0.1667, 0.0681], ["N", 0.5, 0.5, 0.0681], ["N", 0.6667, 0.8333, 0.0681], ["N", 0.5, 0.0, 0.0681], ["N", 0.6667, 0.3333, 0.0681], ["N", 0.8333, 0.6667, 0.0681], ["N", 0.8333, 0.1667, 0.0681], ["Ga", 0.0, 0.5, 0.1093], ["Ga", 0.1667, 0.8333, 0.1093], ["Ga", 0.0, 0.0, 0.1093], ["Ga", 0.1667, 0.3333, 0.1093], ["Ga", 0.3333, 0.6667, 0.1093], ["Ga", 0.3333, 0.1667, 0.1093], ["Ga", 0.5, 0.5, 0.1093], ["Ga", 0.6667, 0.8333, 0.1093], ["Ga", 0.5, 0.0, 0.1093], ["Ga", 0.6667, 0.3333, 0.1093], ["Ga", 0.8333, 0.6667, 0.1093], ["Ga", 0.8333, 0.1667, 0.1093], ["N", 0.1667, 0.6667, 0.1228], ["N", 0.3333, 1.0, 0.1228], ["N", 0.1667, 0.1667, 0.1228], ["N", 0.3333, 0.5, 0.1228], ["N", 0.5, 0.8333, 0.1228], ["N", 0.5, 0.3333, 0.1228], ["N", 0.6667, 0.6667, 0.1228], ["N", 0.8333, 1.0, 0.1228], ["N", 0.6667, 0.1667, 0.1228], ["N", 0.8333, 0.5, 0.1228], ["N", 0.0, 0.8333, 0.1228], ["N", 1.0, 0.3333, 0.1228], ["Ga", 0.1667, 0.6667, 0.164], ["Ga", 0.3333, 1.0, 0.164], ["Ga", 0.1667, 0.1667, 0.164], ["Ga", 0.3333, 0.5, 0.164], ["Ga", 0.5, 0.8333, 0.164], ["Ga", 0.5, 0.3333, 0.164], ["Ga", 0.6667, 0.6667, 0.164], ["Ga", 0.8333, 1.0, 0.164], ["Ga", 0.6667, 0.1667, 0.164], ["Ga", 0.8333, 0.5, 0.164], ["Ga", 0.0, 0.8333, 0.164], ["Ga", 1.0, 0.3333, 0.164], ["N", 0.0, 0.5, 0.1774], ["N", 0.1667, 0.8333, 0.1774], ["N", 0.0, 0.0, 0.1774], ["N", 0.1667, 0.3333, 0.1774], ["N", 0.3333, 0.6667, 0.1774], ["N", 0.3333, 0.1667, 0.1774], ["N", 0.5, 0.5, 0.1774], ["N", 0.6667, 0.8333, 0.1774], ["N", 0.5, 0.0, 0.1774], ["N", 0.6667, 0.3333, 0.1774], ["N", 0.8333, 0.6667, 0.1774], ["N", 0.8333, 0.1667, 0.1774], ["Ga", 0.0, 0.5, 0.2186], ["Ga", 0.1667, 0.8333, 0.2186], ["Ga", 0.0, 0.0, 0.2186], ["Ga", 0.1667, 0.3333, 0.2186], ["Ga", 0.3333, 0.6667, 0.2186], ["Ga", 0.3333, 0.1667, 0.2186], ["Ga", 0.5, 0.5, 0.2186], ["Ga", 0.6667, 0.8333, 0.2186], ["Ga", 0.5, 0.0, 0.2186], ["Ga", 0.6667, 0.3333, 0.2186], ["Ga", 0.8333, 0.6667, 0.2186], ["Ga", 0.8333, 0.1667, 0.2186], ["N", 0.1667, 0.6667, 0.2321], ["N", 0.3333, 1.0, 0.2321], ["N", 0.1667, 0.1667, 0.2321], ["N", 0.3333, 0.5, 0.2321], ["N", 0.5, 0.8333, 0.2321], ["N", 0.5, 0.3333, 0.2321], ["N", 0.6667, 0.6667, 0.2321], ["N", 0.8333, 1.0, 0.2321], ["N", 0.6667, 0.1667, 0.2321], ["N", 0.8333, 0.5, 0.2321], ["N", 0.0, 0.8333, 0.2321], ["N", 1.0, 0.3333, 0.2321], ["H", 0.3333, 1.0, 0.2535], ["H", 0.1667, 0.1667, 0.2535], ["H", 0.3333, 0.5, 0.2535], ["H", 0.5, 0.8333, 0.2535], ["H", 0.6667, 0.6667, 0.2535], ["H", 0.6667, 0.1667, 0.2535], ["H", 0.8333, 0.5, 0.2535], ["H", 0.0, 0.8333, 0.2535], ["H", 1.0, 0.3333, 0.2535], ["O", 0.7563, 0.4594, 0.8045], ["O", 0.6753, 0.8408, 0.6316], ["O", 0.8392, 0.6708, 0.9601], ["O", 0.6761, 0.8356, 0.9614], ["Zn", 0.6659, 0.6744, 0.9457], ["Y", 0.9797, 0.3262, 0.9282], ["Y", 0.0407, 0.0729, 0.8368], ["Zn", 0.8354, 0.8172, 0.6509], ["O", 0.8399, 0.9655, 0.8625], ["O", 0.905, 0.0498, 0.6814], ["O", 0.9891, 0.9885, 0.6291], ["Zn", 0.9876, 0.5686, 0.8875], ["Zn", 0.9959, 0.1564, 0.6477], ["O", 0.8146, 0.7145, 0.7766], ["O", 0.5478, 0.8072, 0.8174], ["Zn", 0.6449, 0.4999, 0.6484], ["Zn", 0.4945, 0.9505, 0.6999], ["Zn", 0.6774, 0.2836, 0.885], ["O", 0.4825, 0.5029, 0.7927], ["O", 0.3325, 0.6409, 0.9607], ["Zn", 0.4952, 0.6163, 0.8247], ["O", 0.2424, 0.1399, 0.8623], ["O", 0.9686, 0.9485, 0.7413], ["Zn", 0.8375, 0.3553, 0.6445], ["O", 0.7857, 0.1106, 0.9154], ["Zn", 0.29, 0.6495, 0.7061], ["O", 0.2242, 0.0901, 0.7109], ["O", 0.5054, 0.5023, 0.9624], ["O", 0.01, 0.5094, 0.9597], ["Zn", 0.8133, 0.0111, 0.9467], ["Y", 0.1566, 0.4476, 0.8598], ["O", 0.2944, 0.9015, 0.8403], ["O", 0.9984, 0.7395, 0.9046], ["O", 0.5929, 0.3923, 0.8645], ["O", 0.6609, 0.0968, 0.6794], ["O", 0.5954, 0.6495, 0.7392], ["Zn", 0.3325, 0.8382, 0.6428], ["O", 0.5501, 0.3402, 0.6836], ["O", 0.5011, 0.5222, 0.6304], ["Zn", 0.6917, 0.5236, 0.8334], ["O", 0.156, 0.8146, 0.6277], ["O", 0.2246, 0.7723, 0.7212], ["Y", 0.5123, 0.3429, 0.9333], ["O", 0.4995, 0.0715, 0.7301], ["O", 0.6593, 0.6137, 0.9075], ["O", 0.9949, 0.5157, 0.7617], ["Zn", 0.5968, 0.6984, 0.7015], ["Zn", 0.1703, 0.4909, 0.6443], ["O", 0.1228, 0.0327, 0.9137], ["O", 0.1609, 0.4988, 0.684], ["O", 0.3536, 0.9555, 0.6746], ["O", 0.1686, 0.847, 0.9617], ["Zn", 0.3057, 0.0085, 0.8042], ["O", 0.1464, 0.3185, 0.6299], ["Zn", 0.4978, 0.6811, 0.6469], ["Zn", 0.9965, 0.898, 0.7813], ["Zn", 0.8011, 0.3474, 0.751], ["O", 0.0092, 0.5085, 0.6284], ["O", 0.4524, 0.2101, 0.8122], ["O", 0.475, 0.7581, 0.6865], ["O", 0.8386, 0.1848, 0.6297], ["Zn", 0.9104, 0.6051, 0.7829], ["Zn", 0.1415, 0.1478, 0.7401], ["O", 0.1651, 0.0606, 0.7979], ["Zn", 0.4244, 0.2461, 0.8509], ["O", 0.5055, 0.0093, 0.9624], ["Zn", 0.4991, 0.5215, 0.8836], ["Y", 0.2157, 0.7238, 0.7635], ["Y", 0.4538, 0.2372, 0.7235], ["O", 0.1536, 0.3166, 0.9588], ["Y", 0.6679, 0.2435, 0.8153], ["O", 0.3518, 0.3806, 0.9111], ["O", 0.0541, 0.5749, 0.8497], ["O", 0.9773, 0.9896, 0.9618], ["Zn", 0.7627, 0.8292, 0.7516], ["Zn", 0.0882, 0.7444, 0.8321], ["O", 0.7409, 0.1884, 0.7784], ["Zn", 0.9936, 0.9619, 0.7011], ["Zn", 0.5733, 0.014, 0.7607], ["O", 0.7135, 0.6564, 0.6798], ["O", 0.0886, 0.7754, 0.7918], ["O", 0.6769, 0.4188, 0.7399], ["Zn", 0.4234, 0.8615, 0.8252], ["O", 0.3305, 0.6698, 0.6292], ["O", 0.3811, 0.5357, 0.857], ["O", 0.8275, 0.6573, 0.6291], ["Zn", 0.1567, 0.1432, 0.9482], ["Y", 0.1991, 0.9319, 0.8821], ["O", 0.034, 0.8491, 0.6747], ["O", 0.5311, 0.1805, 0.9125], ["Zn", 0.2018, 0.9071, 0.7015], ["Y", 0.8363, 0.7782, 0.8804], ["Zn", 0.8217, 0.1194, 0.876], ["O", 0.3243, 0.1367, 0.63], ["O", 0.3104, 0.8787, 0.9106], ["Zn", 0.7368, 0.8703, 0.8265], ["O", 0.9032, 0.2936, 0.7239], ["Y", 0.2047, 0.6944, 0.9357], ["Y", 0.2836, 0.2909, 0.7948], ["O", 0.4005, 0.9154, 0.7844], ["O", 0.1349, 0.526, 0.9047], ["Zn", 0.154, 0.9808, 0.6445], ["O", 0.7212, 0.9803, 0.7431], ["Zn", 0.9874, 0.6641, 0.6502], ["O", 0.0391, 0.2541, 0.8854], ["O", 0.6743, 0.3433, 0.9614], ["Zn", 0.4111, 0.5219, 0.753], ["O", 0.6916, 0.6829, 0.8447], ["O", 0.2683, 0.5648, 0.7464], ["O", 0.8386, 0.4131, 0.9087], ["Zn", 0.3306, 0.4809, 0.9443], ["Zn", 0.6831, 0.0099, 0.6464], ["Zn", 0.8414, 0.5067, 0.9447], ["O", 0.3407, 0.1715, 0.9601], ["Zn", 0.3616, 0.0135, 0.9405], ["Zn", 0.0763, 0.3982, 0.7503], ["O", 0.1452, 0.2984, 0.8264], ["Zn", 0.7249, 0.5, 0.7011], ["Zn", 0.8727, 0.1094, 0.7723], ["O", 0.7308, 0.2016, 0.8548], ["Zn", 0.9804, 0.4378, 0.6969], ["Zn", 0.7989, 0.1021, 0.7077], ["Zn", 0.6576, 0.1481, 0.9402], ["O", 0.6656, 0.3396, 0.6288], ["Zn", 0.6478, 0.5352, 0.7687], ["Y", 0.5028, 0.1631, 0.6551], ["O", 0.511, 0.9966, 0.627], ["O", 0.8825, 0.9864, 0.801], ["O", 0.075, 0.2383, 0.7653], ["O", 0.3466, 0.3182, 0.7495], ["O", 0.87, 0.4953, 0.6768], ["O", 0.8382, 0.1869, 0.9642], ["Zn", 0.1886, 0.2159, 0.8945], ["O", 0.0149, 0.8545, 0.8509], ["Zn", 0.0101, 0.8432, 0.9418]]}, "definitions": "The barrier for holes is the channel's valence edge less the insulator's, and that for electrons is the insulator's conduction edge less the channel's. By our own rule, the glass's valence edge passes over one filled level for every 20 anions, which in oxides usually puts it 0.2 to 0.7 eV under the highest, and with nitrogen can put it further. Its conduction edge passes over up to as many empty levels that are spread over fewer than ten atoms.", "run_times": ["r²SCAN and HSE06 on the channel's crystal (4 atoms): 11 s on 16 vCPUs (Intel Xeon).", "melt, quench and vibrations of the glass with PET-MAD, 6 runs (126 atoms): 2,283 to 2,630 s each on 4 vCPUs (AMD EPYC).", "r²SCAN relaxation of the glass in the DFT code, 6 runs (126 atoms): 142 to 496 s each on 16 vCPUs (Intel Xeon).", "levels of the glass in the DFT code, once with HSE06 and twice with dielectric-dependent PBE0, 6 runs (126 atoms): 652 to 1,145 s each on 16 vCPUs (Intel Xeon).", "melt and quench of the insulator on the channel with PET-MAD, 10 runs (303 atoms): 1,214 to 1,772 s each on 16 vCPUs (AMD EPYC).", "r²SCAN relaxation of the stack in the DFT code, 10 runs (393 atoms): 318 to 1,704 s each on 16 vCPUs (Intel Xeon)."]}